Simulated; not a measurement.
{"formula": "La3YS6", "space_group": "R-3", "property": "phonon spectrum", "method": {"name": "harmonic phonons by finite displacements in r²SCAN+rVV10", "program": "The DFT code for the forces and phonopy 4.13 for the interpolation, with our own scripts for the force constants and sums", "known_error": "In our tests of r²SCAN on insulators without moments, the highest optical frequency at Γ, without any longitudinal shift, was typically 1.3% from the measured one (91 crystals) and the entropy at 298 K 1.2% (62), with nine in ten within about 6 and 4%, but one soft polar mode was 30% too low."}, "notes": ["The force constants are from frozen waves at 4 distinct wavevectors, on a superlattice that is at least 16 Å across.", "The LO–TO splitting is from Born charges and ε∞ found by perturbation theory with r²SCAN.", "The optical frequencies at Γ are without the shift of the longitudinal modes.", "The sums over the modes are given whether or not the crystal survives to each temperature, and leave out anharmonicity and thermal expansion.", "An instability between the calculated wavevectors could be missed, as could a weak one to a uniform strain.", "The Debye temperature is that of a Debye spectrum with the same mean frequency, and can lie far from the usual one, which rests on the sound waves.", "The dispersion's lines are in the reciprocal axes of the conventional cell, and run from Γ up to the wave that doubles the primitive cell. A point with * is interpolated, which is least sure for the lowest branches, and can make a real mode imaginary. At ζ = 0 the longitudinal modes have their shift for that direction.", "Wavevectors q are in the reciprocal axes of the conventional cell.", "The remaining notes are on the crystal's structure and ground state.", "The gap in r²SCAN+rVV10 is typically 20 to 30% too narrow, by our tests."], "values": {"has_imaginary_modes": false, "highest_frequency_cm-1": 339, "optical_frequencies_at_gamma_cm-1": [48, 48, 57, 76, 83, 83, 86, 86, 87, 95, 107, 107, 115, 120, 136, 136, 143, 143, 145, 145, 150, 158, 158, 166, 166, 168, 179, 182, 182, 184, 184, 189, 199, 204, 204, 205, 205, 206, 212, 215, 223, 229, 229, 246, 246, 249, 267, 267, 268, 268, 294, 300, 300, 300, 300, 310, 330], "highest_longitudinal_frequency_at_gamma_cm-1": 338, "frequencies_at_zone_boundary_cm-1": {"q = (1/2, 0, 1/2)": [36, 38, 43, 49, 67, 68, 71, 73, 79, 82, 86, 87, 89, 89, 103, 104, 120, 126, 136, 141, 144, 147, 152, 152, 153, 162, 163, 168, 174, 178, 181, 184, 185, 191, 192, 194, 200, 202, 204, 207, 212, 216, 218, 232, 233, 244, 244, 247, 262, 262, 271, 273, 286, 289, 296, 302, 311, 312, 329, 335], "q = (0, 1/2, 1)": [43, 50, 50, 57, 58, 58, 67, 71, 73, 74, 86, 92, 95, 101, 108, 112, 116, 125, 131, 134, 137, 144, 149, 152, 153, 157, 166, 166, 171, 180, 181, 181, 186, 186, 191, 193, 202, 202, 204, 207, 209, 213, 223, 236, 239, 241, 248, 253, 255, 263, 272, 277, 279, 290, 296, 299, 312, 323, 324, 338], "q = (0, 0, 3/2)": [48, 48, 51, 51, 55, 69, 73, 73, 74, 82, 83, 83, 92, 92, 107, 107, 120, 131, 138, 138, 139, 147, 151, 151, 153, 153, 160, 161, 161, 176, 176, 182, 185, 185, 186, 198, 201, 201, 206, 206, 207, 213, 225, 241, 241, 242, 242, 251, 263, 263, 271, 271, 274, 302, 307, 307, 307, 307, 329, 339]}, "dispersion_cm-1": {"(ζ, 0, 0)": {"ζ = 0": [0, 0, 0, 48, 49, 57, 76, 83, 83, 86, 86, 87, 95, 107, 107, 115, 120, 136, 136, 143, 143, 145, 145, 150, 158, 161, 166, 167, 168, 179, 182, 184, 184, 186, 189, 199, 204, 205, 205, 205, 212, 215, 220, 223, 229, 246, 246, 249, 257, 267, 268, 268, 290, 294, 300, 300, 300, 310, 330, 338], "ζ = 3/4*": [42, 46, 50, 55, 62, 64, 68, 70, 76, 79, 85, 89, 95, 97, 103, 109, 115, 120, 136, 138, 142, 144, 150, 152, 156, 158, 163, 167, 169, 177, 180, 183, 185, 185, 190, 195, 200, 202, 205, 208, 210, 212, 222, 235, 239, 242, 246, 250, 256, 263, 272, 274, 282, 295, 297, 304, 308, 315, 328, 338], "ζ = 3/2": [43, 50, 50, 57, 58, 58, 67, 71, 73, 74, 86, 92, 95, 101, 108, 112, 116, 125, 131, 134, 137, 144, 149, 152, 153, 157, 166, 166, 171, 180, 181, 181, 186, 186, 191, 193, 202, 202, 204, 207, 209, 213, 223, 236, 239, 241, 248, 253, 255, 263, 272, 277, 279, 290, 296, 299, 312, 323, 324, 338]}, "(ζ, ζ, 0)": {"ζ = 0": [0, 0, 0, 48, 49, 57, 76, 83, 83, 86, 86, 87, 95, 107, 107, 115, 120, 136, 136, 143, 143, 145, 145, 150, 158, 161, 166, 167, 168, 179, 182, 184, 184, 186, 189, 199, 204, 205, 205, 205, 212, 215, 220, 223, 229, 246, 246, 249, 257, 267, 268, 268, 290, 294, 300, 300, 300, 310, 330, 338], "ζ = 1/3*": [36, 42, 50, 56, 57, 63, 67, 75, 76, 81, 83, 86, 91, 99, 102, 114, 119, 127, 132, 137, 142, 144, 146, 153, 156, 158, 165, 170, 172, 177, 180, 184, 184, 189, 191, 194, 200, 202, 203, 208, 211, 213, 220, 234, 236, 243, 247, 253, 254, 265, 270, 277, 282, 290, 292, 300, 312, 319, 326, 337], "ζ = 1/2": [43, 50, 50, 57, 58, 58, 67, 71, 73, 74, 86, 92, 95, 101, 108, 112, 116, 125, 131, 134, 137, 144, 149, 152, 153, 157, 166, 166, 171, 180, 181, 181, 186, 186, 191, 193, 202, 202, 204, 207, 209, 213, 223, 236, 239, 241, 248, 253, 255, 263, 272, 277, 279, 290, 296, 299, 312, 323, 324, 338]}, "(0, 0, ζ)": {"ζ = 0": [0, 0, 0, 48, 48, 58, 76, 83, 83, 86, 86, 87, 95, 107, 107, 116, 120, 136, 136, 143, 143, 145, 145, 157, 158, 158, 166, 166, 168, 181, 182, 182, 184, 184, 189, 204, 204, 205, 205, 205, 212, 212, 223, 225, 229, 229, 246, 246, 267, 267, 268, 268, 280, 300, 300, 300, 300, 310, 330, 338], "ζ = 3/4*": [33, 33, 58, 63, 63, 66, 70, 70, 79, 82, 82, 83, 88, 94, 94, 120, 120, 120, 136, 139, 139, 147, 147, 153, 162, 162, 165, 165, 165, 179, 179, 184, 186, 186, 188, 200, 200, 201, 208, 209, 209, 212, 223, 234, 234, 237, 249, 249, 259, 259, 273, 273, 283, 300, 300, 302, 306, 306, 331, 336], "ζ = 3/2": [48, 48, 51, 51, 55, 69, 73, 73, 74, 82, 83, 83, 92, 92, 107, 107, 120, 131, 138, 138, 139, 147, 151, 151, 153, 153, 160, 161, 161, 176, 176, 182, 185, 185, 186, 198, 201, 201, 206, 206, 207, 213, 225, 241, 241, 242, 242, 251, 263, 263, 271, 271, 274, 302, 307, 307, 307, 307, 329, 339]}}, "density_of_states": {"bin_width_cm-1": 20, "percent_of_modes": [0, 2, 6, 8, 8, 5, 5, 9, 8, 10, 10, 5, 6, 6, 5, 5, 3]}, "mean_frequency_cm-1": 177, "mean_frequency_by_element_cm-1": {"La": 111, "Y": 150, "S": 213}, "debye_temperature_of_the_mean_frequency_K": 339, "widest_gap_cm-1": 0, "zero_point_energy_meV_per_atom": 32.8, "vibrational_free_energy_meV_per_atom": {"50 K": 32, "100 K": 28, "200 K": 9, "298 K": -20, "600 K": -153, "1000 K": -389}, "vibrational_entropy_J_per_K_mol_atoms": {"50 K": 3.8, "100 K": 11.4, "200 K": 24.3, "298 K": 33.2, "600 K": 50.0, "1000 K": 62.6}, "isochoric_heat_capacity_J_per_K_mol_atoms": {"50 K": 6.9, "100 K": 15.1, "200 K": 21.4, "298 K": 23.2, "600 K": 24.5, "1000 K": 24.8}, "isochoric_specific_heat_at_298_K_J_per_g_K": 0.333, "mean_on_site_force_constant_N_per_m": {"La": 127, "Y": 142, "S": 96}, "rms_displacement_along_one_axis_at_298_K_Å": {"La": 0.099, "Y": 0.098, "S": 0.11}, "rms_displacement_along_one_axis_at_0_K_Å": {"La": 0.038, "Y": 0.041, "S": 0.055}, "rms_displacement_by_axis_at_298_K_Å": {"La": {"c": 0.105, "perpendicular to c": 0.096}, "Y": {"c": 0.104, "perpendicular to c": 0.095}, "S": {"c": 0.123, "perpendicular to c": 0.103}}}, "structure": {"cell": {"a": 11.959, "c": 13.935}, "sites": [["La", "18f", 0.0475, 0.2698, 0.2012], ["Y", "3a", 0, 0, 0], ["Y", "3b", 0, 0, 0.5], ["S", "18f", 0.0242, 0.2083, 0.4003], ["S", "18f", 0.0308, 0.1909, 0.8807]], "relaxed_in": "r²SCAN+rVV10", "starting_structure": "a calculated one from the Alexandria database"}, "ground_state": {"method": "r²SCAN+rVV10", "program": "dft", "energy_above_hull_meV_per_atom": 64, "magnetic_order": "none"}, "notes_on_the_results": {"notes": ["The zone's boundary is listed only where a wave doubles the cell. The softest mode there has 63% of its kinetic energy on La, 24% on S and 12% on Y.", "The spectrum has no gap wider than 6 cm⁻¹."]}, "run_times": {"this_property": ["r²SCAN+rVV10 single point (20 atoms, 32 k-points): 24 s on 4 vCPUs (Intel Xeon).", "r²SCAN+rVV10 single point, 95 runs: from 7 s (20 atoms, 32 k-points) to 54 s (40 atoms, 16 k-points) on 16 vCPUs, summing to 38 min.", "r²SCAN DFPT permittivity and Born charges with their ground state (20 atoms, 3×3×3 k-mesh, further k-points of its own for the field's response): 26 s on 16 vCPUs (AMD EPYC).", "phonopy, phonon spectrum and thermal properties from given force constants (20 atoms): 4 s on 4 vCPUs (AMD EPYC).", "phonopy, phonon density of states from given force constants (20 atoms): 3 s on 4 vCPUs (AMD EPYC).", "phonopy, phonon dispersion from given force constants (20 atoms): 2 s on 4 vCPUs (AMD EPYC).", "Together these used 10 vCPU-hours."]}}